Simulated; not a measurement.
{"formula": "C12H13CuNO3", "space_group": "P-1", "property": "effective masses", "method": {"name": "r²SCAN+rVV10 without spin–orbit coupling or phonons, as the bare bands' conductivity masses, averaged over each edge's carriers at 300 K", "program": "The DFT code and BoltzTraP2 26.3.1"}, "notes": ["A carrier's mass is the harmonic mean over directions.", "The distance to the next band is the least at one k-point, among the states within 0.1 eV of the edge.", "The moments are held in their order, which a real crystal may have lost at 300 K. Another order, even of nearly the same energy, can halve or double a heavy mass.", "Values are capped at 50 mₑ. A heavier mass is only rough, and the interpolation's noise can make it far too light.", "Coordinates of k are in the reciprocal axes of the conventional cell.", "The remaining notes are on the crystal's structure and ground state.", "r²SCAN binds monovalent Cu in oxides too weakly against divalent Cu and the metal, by about 0.1 eV for each Cu atom in our test against measurement. So it makes Cu₂O unstable against CuO and Cu, though the real one is stable.", "Without a U, the gap in r²SCAN+rVV10 of a compound with moments on an open d shell can be several times too narrow.", "r²SCAN+rVV10 can choose the wrong magnetic order, or give one to a crystal that really has none."], "caution": "Some of these results are doubtful; see the notes after them.", "values": {"electron_mass_mₑ": "over 50", "electron_masses_by_direction_mₑ": {"at 22° from [101]": "over 50", "at 26° from [1−10]": "over 50", "at 11° from [11−1]": "over 50"}, "electron_density_of_states_mass_mₑ": 24, "effective_density_of_conduction_states_at_300_K_per_cm3": 3e+21, "conduction_bottom_at": "zone-boundary point k = (0, 0, 0.5)", "distance_to_the_next_conduction_band_of_its_spin_eV": 1.11, "hole_mass_mₑ": 6.4, "hole_masses_by_direction_mₑ": {"at 11° from [1−11]": 2.6, "at 5° from [11−1]": 15, "at 16° from [011]": "over 50"}, "hole_density_of_states_mass_mₑ": 9.0, "effective_density_of_valence_states_at_300_K_per_cm3": 6.8e+20, "valence_top_at": "near k = (0.43, 0.53, 0.16)", "distance_to_the_next_valence_band_of_its_spin_eV": 0.01}, "structure": {"cell": {"a": 8.342, "b": 8.756, "c": 9.013, "alpha": 68.02, "beta": 84.15, "gamma": 67.17}, "sites": [["N", "2i", 0.1345, 0.2241, 0.2737], ["H", "2i", -0.0239, 0.4773, 0.1374], ["H", "2i", 0.0371, 0.3052, 0.7786], ["H", "2i", 0.1736, 0.4876, 0.4283], ["H", "2i", 0.213, 0.1335, 0.006], ["H", "2i", 0.2192, 0.9128, 0.1017], ["H", "2i", 0.2193, 0.5846, 0.0402], ["H", "2i", 0.3117, 0.9762, 0.405], ["H", "2i", 0.3856, 0.9509, 0.9748], ["H", "2i", 0.3882, 0.2814, 0.8035], ["H", "2i", 0.3855, 0.2628, 0.6133], ["H", "2i", 0.4298, 0.9383, 0.6722], ["H", "2i", 0.4746, 0.6308, 0.8578], ["H", "2i", 0.4697, 0.6532, 0.3417], ["Cu", "2i", 0.0945, 0.8576, 0.6562], ["C", "2i", 0.0436, 0.1937, 0.7501], ["C", "2i", 0.0558, 0.7646, 0.3876], ["C", "2i", 0.1107, 0.3897, 0.1748], ["C", "2i", 0.1468, 0.0244, 0.8524], ["C", "2i", 0.1648, 0.587, 0.4758], ["C", "2i", 0.246, 1.0067, 0.992], ["C", "2i", 0.2461, 0.4487, 0.1217], ["C", "2i", 0.2678, 0.5307, 0.6128], ["C", "2i", 0.2974, 0.1103, 0.3262], ["C", "2i", 0.3997, 0.343, 0.675], ["C", "2i", 0.4149, 0.3301, 0.1772], ["C", "2i", 0.4405, 0.158, 0.2821], ["O", "2i", 0.0518, 0.8924, 0.432], ["O", "2i", 0.1698, 0.8755, 0.8404], ["O", "2i", 0.2653, 0.624, 0.6951]], "relaxed_in": "r²SCAN+rVV10", "starting_structure": "a measured one from the Crystallography Open Database"}, "ground_state": {"method": "r²SCAN+rVV10", "program": "dft", "energy_above_hull_meV_per_atom": 204, "magnetic_order": "antiferromagnetic"}, "notes_on_the_results": {"notes": ["The conduction band comes within 0.02 eV of its bottom at a point near k = (0.43, 0.53, 0.16) too.", "Electrons, whose edge lies at the zone-boundary point k = (0, 0, 0.5): 390 mₑ at 22° from [101], 1200 at 26° from [1−10] and 3900 at 11° from [11−1], with a harmonic mean of 820. Their band comes within 0.02 eV of that edge at a point near k = (0.43, 0.53, 0.16), where the gap counts as direct. Their density-of-states mass, with all bands and valleys, is 24.2 mₑ. At the edge's own wavevector, the next band of its spin lies 1.21 eV higher. Among the states within 0.1 eV of the edge, that vertical distance falls to about 1.11 eV.", "Holes, whose edge lies at a point near k = (0.43, 0.53, 0.16): 2.64 mₑ at 11° from [1−11], 14.9 at 5° from [11−1] and 50 at 16° from [011], with a harmonic mean of 6.44. Their density-of-states mass, with all bands and valleys, is 9.03 mₑ. At the edge's own wavevector, the next band of its spin lies 0.22 eV lower. Among the states within 0.1 eV of the edge, that vertical distance falls to about 0.01 eV.", "HSE06 puts the conduction bottom at zone-boundary point k = (0.5, 0, −0.5), so the electrons' masses may differ from these.", "HSE06 puts the valence top at zone-boundary point k = (0.5, 0, −0.5), so the holes' masses may differ from these.", "The gap of these bands, 1.54 eV, is well under HSE06's, 2.99, but HSE06 can overstate the gaps of such compounds, so either may be the nearer.", "The remaining notes are on the crystal's structure and ground state.", "Its volume ends 5% smaller than in the measured structure from which it began. The calculation leaves out thermal and zero-point expansion."], "on_the_method": {"known_error": "We have no test on magnets or on crystals of molecules or on bands as narrow as its electrons' and holes', whose masses depend strongly on the functional, and whose real carriers often hop as small polarons."}}, "run_times": {"this_property": ["r²SCAN+rVV10 single point with band energies, 6 runs (60 atoms, 80 k-points, spin-polarised): from 92 s (bands at 20 k-points) to 8.8 min (bands at 308 k-points) on 16 vCPUs (Intel Xeon), summing to 29 min.", "BoltzTraP2, band interpolation and Boltzmann transport (60 atoms, 10 bands, 349 irreducible k-points): 5 s on 4 vCPUs (Intel Xeon).", "Together these used 7.7 vCPU-hours."]}}